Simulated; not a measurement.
{"material": "amorphous SiO₂/largely crystalline HfO₂ with an oxide layer of 75% Ti and 25% Bi", "family": "dipole layers between amorphous silica and largely crystalline hafnia", "design": {"dopant": "Ti", "codopant": "Bi", "share": 25}, "added_cations_1e14_per_cm2": {"Bi": 1.81, "Ti": 5.44}, "method": "Learned potentials made this structure. NEP89 quenched the two films, and PET-MAD relaxed them, and then, with every mass set to 25 u, melted the middle of the stack at 5000 K, held it at 3200 K for 4.5 ps, cooled it to 1400 K in 9 ps and then to 100 K, and relaxed it. r²SCAN at 500 eV (PAW, Γ point, dipole correction) then relaxed it for up to 12 steps, towards 0.12 eV/Å. Atoms tagged 0 stayed where the potentials put them, and those tagged 2 moved as one body. The undoped stacks' and crystalline oxides' values were calculated beforehand in the DFT code, with the same PAW files. A threshold shift is the vacuum step of a blank, which is the same stack with a layer of HfO₂, less this stack's.", "check_against_measurements": "This method missed its check: for six elements, differences between mean shifts were 0.32 V off, where 0.25 was allowed and predicting no change gives 0.44. That supports a large change's direction, and not its size. The other quantities are unchecked. No measured shift was compared for Bi. Measured with Ti alone, in other stacks: about +0.25 V for 1 nm of its oxide (Maeng et al., Applied Physics Letters 96, 082905, 2010).", "limits": "There is no silicon channel, gate metal or fixed charge, and the layer was put at the interface by hand. The potentials have no explicit long-range electrostatics. PET-MAD's energies favour large dipoles more than r²SCAN's do, so it probably exaggerates differences between layers. The slab's free faces can set its gap. The melt's height is fixed by an assumed volume for each oxide, which the added thickness mostly repeats.", "note": "This is one small glass. Its step scatters from glass to glass by 0.6 to 1.2 V, depending on the layer, so only the mean of many is a prediction. A state's shares are as the DFT code divides it among the atoms, and another division would give other shares.", "zero_of_the_shifts": "The blank only adds HfO₂ to HfO₂, which should shift nothing, yet its vacuum step lies 0.26 ± 0.05 V from that of the stack with no layer, for an unknown cause. So the zero of these shifts is unsure by about that much, and those from the blank were mostly more negative than the measured ones.", "threshold_shift_of_all_cells_V": {"mean": -0.28, "standard_error": 0.057, "cells": 126, "mean_from_the_stack_with_no_layer": -0.018}, "r2SCAN": {"vacuum_step_hafnia_less_silica_eV": -1.581, "slab_gap_eV": 3.317, "highest_filled_state_shares": {"O": 0.94, "Si": 0.0, "Hf": 0.05, "Bi": 0.0, "Ti": 0.0}, "lowest_empty_state_shares": {"O": 0.23, "Si": 0.01, "Hf": 0.02, "Bi": 0.09, "Ti": 0.65}, "threshold_shift_V": 0.056, "largest_force_left_eV_per_angstrom": 0.653, "dopants": {"Bi": {"effective_coordination_number": 4.19, "oxygen_bond_angstrom": 2.242, "share_of_its_oxygens_on_Si": 0.44, "share_of_its_oxygens_on_Hf": 0.22}, "Ti": {"effective_coordination_number": 4.35, "oxygen_bond_angstrom": 1.869, "share_of_its_oxygens_on_Si": 0.3, "share_of_its_oxygens_on_Hf": 0.43}}, "Si_O_Si_bridges": 43, "oxygens_on_one_Si": 10, "O_O_bonds": 0}, "structure_from_the_learned_potentials": {"cell_angstrom": [10.5, 10.5, 29.0], "elements": "O Si Si O O O Si O O O O Si O Si Si O Si Si O O O Si Si O O O O O O O O O Si O O O Si Si O O O Si O O O O Si O Si O Si O O O O Si O O Si Si O O Si Si O O Si O Si O O O Hf O O Hf O O Hf O O O Hf Hf Hf O O Hf O O Hf O O Hf O O O Hf O O O O O O Hf Hf O O O O O O O O O O O Hf Hf O O O O O O Hf Hf O O Hf O O Hf Hf Hf O O O O Hf O Hf Hf Hf O O O Bi Ti O O O O Ti O O Bi O Ti O O Ti O O Ti O Ti", "tags": "11011110011110101111101110110111100101000000001100000110011111001001000012212211222112212211122211111112211121121222122111212212221122222111122111111111111111111111111", "positions_angstrom": [[1.376, 2.526, 9.654], [2.333, 8.652, 9.192], [0.545, 3.571, 8.775], [0.743, 3.241, 12.258], [10.298, 4.518, 9.905], [6.88, 3.825, 9.819], [3.893, 3.934, 12.394], [4.433, 6.752, 5.188], [5.133, 9.379, 5.684], [7.426, 1.391, 16.088], [4.85, 5.476, 9.409], [9.379, 5.54, 10.777], [9.509, 3.534, 18.122], [8.955, 9.348, 6.825], [7.069, 3.856, 12.319], [5.259, 4.156, 5.244], [0.116, 7.719, 12.767], [4.618, 2.553, 14.903], [10.379, 9.294, 12.396], [5.488, 4.291, 12.246], [8.26, 4.838, 11.784], [8.358, 6.497, 8.079], [0.654, 10.179, 11.276], [3.058, 5.306, 12.299], [3.256, 2.953, 11.292], [4.256, 7.725, 7.626], [8.689, 6.482, 9.647], [10.208, 6.571, 11.685], [6.817, 6.023, 8.002], [7.136, 2.332, 11.707], [8.244, 9.341, 10.315], [4.139, 7.106, 13.786], [4.912, 0.058, 9.379], [9.848, 2.943, 7.801], [9.446, 10.3, 8.039], [7.017, 4.176, 17.287], [4.066, 5.213, 5.622], [1.721, 2.399, 11.268], [5.896, 3.523, 7.655], [5.955, 1.586, 5.729], [10.474, 4.151, 5.512], [6.244, 3.152, 6.109], [1.408, 8.662, 7.862], [2.59, 8.597, 5.621], [10.284, 9.016, 5.9], [8.441, 7.936, 7.399], [2.726, 6.456, 13.391], [10.098, 0.586, 10.443], [6.064, 0.06, 6.343], [7.864, 3.404, 5.922], [1.165, 8.214, 6.329], [2.559, 4.74, 5.175], [1.379, 4.453, 7.678], [7.778, 1.304, 9.367], [1.717, 0.822, 11.731], [1.242, 4.994, 6.126], [0.971, 6.608, 6.158], [2.764, 7.052, 9.382], [6.7, 2.213, 10.135], [8.871, 0.107, 9.522], [5.636, 9.705, 10.552], [5.211, 1.611, 9.906], [9.262, 3.897, 6.587], [3.867, 6.323, 8.415], [3.437, 9.872, 9.225], [5.434, 0.229, 7.843], [4.122, 8.143, 6.028], [1.345, 9.019, 10.395], [6.134, 4.733, 8.716], [9.126, 5.378, 7.228], [7.634, 10.082, 6.186], [3.843, 5.244, 7.222], [3.779, 2.172, 18.232], [5.786, 7.716, 22.008], [5.785, 10.44, 21.815], [5.696, 0.146, 16.424], [9.286, 7.716, 22.007], [7.538, 5.23, 23.77], [9.29, 4.9, 19.671], [7.664, 6.322, 20.153], [9.288, 10.439, 21.816], [0.535, 2.789, 23.82], [9.286, 3.937, 23.397], [0.505, 2.27, 18.704], [7.709, 2.419, 18.172], [4.035, 5.23, 23.77], [9.284, 2.465, 22.007], [3.877, 7.738, 18.498], [4.035, 8.039, 23.822], [7.535, 2.788, 23.825], [9.068, 10.297, 19.764], [6.84, 9.642, 17.824], [0.534, 7.336, 16.599], [9.287, 9.186, 23.398], [0.536, 8.038, 23.821], [0.537, 10.481, 23.772], [4.319, 9.942, 17.895], [2.319, 4.876, 19.699], [5.834, 6.825, 18.454], [5.593, 1.392, 14.365], [4.218, 9.035, 20.132], [4.0, 7.362, 16.533], [0.522, 0.776, 20.2], [0.535, 5.231, 23.77], [2.286, 3.936, 23.396], [7.722, 7.751, 18.436], [0.572, 3.68, 20.139], [7.427, 9.044, 20.076], [7.536, 10.479, 23.772], [4.01, 1.186, 20.105], [5.299, 3.918, 15.408], [9.288, 5.19, 21.812], [2.112, 3.482, 18.094], [2.287, 10.439, 21.815], [5.786, 5.19, 21.814], [5.786, 2.465, 22.009], [7.498, 1.139, 20.084], [5.786, 3.937, 23.397], [7.535, 6.601, 22.296], [5.765, 9.191, 15.134], [7.462, 3.805, 19.752], [9.314, 6.24, 18.157], [2.286, 2.465, 22.007], [5.786, 1.578, 18.196], [4.036, 2.789, 23.823], [4.036, 1.35, 22.298], [5.893, 5.182, 19.675], [7.536, 8.038, 23.824], [2.285, 5.19, 21.814], [2.286, 9.186, 23.398], [0.576, 6.247, 20.081], [1.925, 8.558, 18.868], [0.535, 6.6, 22.296], [5.787, 9.187, 23.398], [0.534, 1.35, 22.297], [2.285, 7.717, 22.005], [4.036, 10.48, 23.773], [9.792, 7.42, 14.107], [2.325, 6.18, 18.175], [2.518, 10.227, 19.745], [9.339, 1.078, 18.23], [7.535, 1.351, 22.298], [4.035, 6.601, 22.296], [5.796, 10.295, 19.572], [6.588, 6.187, 15.054], [9.409, 1.844, 14.161], [3.976, 6.275, 20.164], [0.192, 3.44, 14.305], [7.621, 1.46, 14.189], [9.102, 4.913, 15.338], [8.173, 7.746, 16.448], [9.707, 8.658, 18.826], [3.973, 1.79, 16.209], [5.793, 7.639, 14.264], [7.52, 0.026, 13.035], [1.728, 7.594, 12.886], [3.355, 5.432, 16.285], [7.378, 3.469, 13.884], [9.476, 6.774, 15.778], [2.095, 0.999, 18.229], [3.557, 3.116, 13.797], [7.123, 4.572, 15.532], [4.299, 3.92, 19.224], [2.029, 5.7, 14.663], [7.036, 9.378, 11.711], [6.664, 7.9, 12.661], [0.499, 7.35, 18.382]]}, "structure_after_r2SCAN": {"cell_angstrom": [10.5, 10.5, 29.0], "elements": "O Si Si O O O Si O O O O Si O Si Si O Si Si O O O Si Si O O O O O O O O O Si O O O Si Si O O O Si O O O O Si O Si O Si O O O O Si O O Si Si O O Si Si O O Si O Si O O O Hf O O Hf O O Hf O O O Hf Hf Hf O O Hf O O Hf O O Hf O O O Hf O O O O O O Hf Hf O O O O O O O O O O O Hf Hf O O O O O O Hf Hf O O Hf O O Hf Hf Hf O O O O Hf O Hf Hf Hf O O O Bi Ti O O O O Ti O O Bi O Ti O O Ti O O Ti O Ti", "tags": "11011110011110101111101110110111100101000000001100000110011111001001000012212211222112212211122211111112211121121222122111212212221122222111122111111111111111111111111", "positions_angstrom": [[1.469, 2.584, 9.65], [2.358, 8.667, 9.174], [0.545, 3.571, 8.775], [1.066, 3.401, 12.245], [10.345, 4.531, 9.9], [6.916, 3.814, 9.803], [4.151, 3.862, 12.368], [4.433, 6.752, 5.188], [5.133, 9.379, 5.684], [8.019, 1.154, 15.743], [4.854, 5.475, 9.41], [9.499, 5.622, 10.735], [10.409, 3.48, 18.03], [8.955, 9.348, 6.825], [7.311, 3.904, 12.298], [5.259, 4.156, 5.244], [0.429, 7.752, 12.648], [5.13, 2.644, 14.875], [10.625, 9.345, 12.472], [5.723, 4.257, 12.233], [8.397, 4.957, 11.744], [8.358, 6.497, 8.079], [0.739, 10.241, 11.268], [3.345, 5.234, 12.105], [3.477, 2.838, 11.332], [4.256, 7.725, 7.626], [8.744, 6.521, 9.625], [10.378, 6.676, 11.573], [6.817, 6.023, 8.002], [7.42, 2.374, 11.692], [8.305, 9.239, 10.282], [4.142, 6.665, 14.088], [4.957, 0.044, 9.386], [9.848, 2.943, 7.801], [9.446, 10.3, 8.039], [7.774, 3.982, 17.136], [4.066, 5.213, 5.622], [1.901, 2.447, 11.238], [5.896, 3.523, 7.655], [5.955, 1.586, 5.729], [10.474, 4.151, 5.512], [6.244, 3.152, 6.109], [1.408, 8.662, 7.862], [2.59, 8.597, 5.621], [10.284, 9.016, 5.9], [8.441, 7.936, 7.399], [2.786, 6.239, 13.231], [10.111, 0.576, 10.469], [6.064, 0.06, 6.343], [7.864, 3.404, 5.922], [1.165, 8.214, 6.329], [2.559, 4.74, 5.175], [1.379, 4.453, 7.678], [7.827, 1.253, 9.37], [1.808, 0.881, 11.693], [1.242, 4.994, 6.126], [0.971, 6.608, 6.158], [2.772, 7.063, 9.382], [6.812, 2.201, 10.162], [8.905, 0.049, 9.542], [5.678, 9.598, 10.489], [5.333, 1.556, 9.985], [9.262, 3.897, 6.587], [3.867, 6.323, 8.415], [3.466, 9.884, 9.226], [5.434, 0.229, 7.843], [4.122, 8.143, 6.028], [1.365, 9.066, 10.362], [6.134, 4.733, 8.716], [9.126, 5.378, 7.228], [7.634, 10.082, 6.186], [3.843, 5.244, 7.222], [4.723, 2.149, 18.184], [6.759, 7.635, 21.921], [6.757, 10.358, 21.728], [6.434, 0.034, 16.363], [10.258, 7.635, 21.92], [8.51, 5.149, 23.682], [10.239, 4.828, 19.599], [8.603, 6.246, 20.067], [10.261, 10.358, 21.728], [1.508, 2.708, 23.732], [10.258, 3.856, 23.309], [1.438, 2.228, 18.596], [8.595, 2.375, 18.125], [5.007, 5.149, 23.683], [10.256, 2.384, 21.92], [4.83, 7.641, 18.396], [5.007, 7.957, 23.734], [8.508, 2.707, 23.738], [10.052, 10.245, 19.656], [7.581, 9.446, 17.697], [1.525, 7.059, 16.491], [10.26, 9.105, 23.311], [1.509, 7.957, 23.734], [1.509, 10.4, 23.685], [5.095, 9.881, 17.901], [3.285, 4.814, 19.619], [6.766, 6.718, 18.353], [6.048, 1.642, 14.03], [5.19, 8.915, 20.061], [4.907, 7.257, 16.401], [1.454, 0.732, 20.093], [1.507, 5.15, 23.683], [3.259, 3.855, 23.309], [8.636, 7.667, 18.361], [1.515, 3.619, 20.035], [8.409, 9.003, 19.948], [8.508, 10.398, 23.685], [4.986, 1.106, 20.034], [5.666, 4.047, 15.54], [10.26, 5.109, 21.725], [3.059, 3.468, 17.995], [3.259, 10.358, 21.728], [6.759, 5.109, 21.726], [6.759, 2.384, 21.922], [8.462, 1.071, 19.989], [6.759, 3.856, 23.309], [8.508, 6.52, 22.209], [6.157, 9.188, 14.994], [8.388, 3.738, 19.641], [10.267, 6.153, 18.104], [3.259, 2.383, 21.92], [6.708, 1.46, 18.108], [5.008, 2.708, 23.735], [5.008, 1.269, 22.211], [6.811, 5.114, 19.604], [8.509, 7.957, 23.736], [3.257, 5.109, 21.726], [3.259, 9.105, 23.31], [1.522, 6.195, 19.997], [2.841, 8.499, 18.782], [1.507, 6.519, 22.208], [6.759, 9.105, 23.311], [1.507, 1.269, 22.21], [3.258, 7.635, 21.918], [5.008, 10.399, 23.686], [10.317, 7.384, 14.077], [3.292, 6.157, 18.153], [3.5, 10.146, 19.629], [10.237, 1.019, 18.093], [8.507, 1.269, 22.211], [5.008, 6.52, 22.208], [6.73, 10.211, 19.506], [7.083, 6.262, 14.993], [9.661, 1.918, 13.653], [4.944, 6.207, 20.089], [0.64, 3.289, 14.299], [7.956, 1.396, 13.853], [9.664, 4.824, 15.199], [9.061, 7.528, 16.391], [10.642, 8.608, 18.662], [4.795, 1.673, 16.178], [5.892, 7.515, 14.435], [7.678, -0.124, 12.806], [2.046, 7.541, 12.67], [3.699, 5.544, 15.954], [7.702, 3.591, 13.851], [10.352, 6.584, 15.682], [3.046, 0.992, 18.19], [3.912, 3.204, 13.888], [7.652, 4.624, 15.435], [5.229, 3.834, 19.25], [1.886, 5.414, 14.32], [7.039, 9.178, 11.648], [6.469, 7.778, 12.692], [1.436, 7.269, 18.305]]}, "run_times": ["melt and quench of 2 cells with the learned potential PET-MAD, 64 runs (167 atoms): 2,158 to 6,281 s each on 4 vCPUs (AMD EPYC, Intel Xeon).", "r²SCAN relaxation, 128 runs (167 atoms): 103 to 1,185 s each on 16 vCPUs (AMD EPYC, Intel Xeon).", "HSE06 single point, 4 runs (167 atoms): 488 to 725 s each on 16 vCPUs (AMD EPYC, Intel Xeon)."]}